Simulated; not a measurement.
{"reaction": "[In(H₂O)₆]³⁺ + C₂H₇NO ⇌ [In(C₂H₇NO)(H₂O)₄]³⁺ + 2 H₂O", "what": "Binding of C₂H₇NO, to give In(III) with 1 × ethanolamine, at a net charge of +3", "ligand": {"name": "ethanolamine", "as_a_neutral_molecule": "C₂H₇NO", "SMILES_without_its_movable_protons,_and_with_its_donors_numbered": "[NH2:1]CC[O-:2]"}, "about": "An equilibrium in water at 25 °C and infinite dilution, of the sort that decides what wet etches, cleans and polishes dissolve and keep in solution. A complex here has one central atom, and is given in its lowest form found, with whatever number of bound waters that has. Ions and ligands are crossed to fill series, so many of these species would really precipitate, polymerise or react further, or form too slowly to be seen, and none of that is considered.", "series": ["Binding of C₂H₇NO, to give M(III) with 1 × ethanolamine, at a net charge of +3", "Binding of L, with a charge of 0, to give In(III) with 1 × L, at a net charge of +3", "Binding of C₂H₇NO, to give In(III) with n × ethanolamine, at a net charge of +3"], "method": {"solvent": "There are two models of the water, both inside a continuum. The fuller one gives each solute 12 explicit outer waters, beyond any that are bound to its centre. The other has no outer waters. The continuum has no hydrogen bonds, and hydrates small or highly charged ions too weakly, so without outer waters a reaction that neutralises charge is often too favourable by many powers of ten.", "structures": "The learned potential OrbMol-v2, with a cheap continuum and corrections from DFT, searched the number of bound waters, the donors, the protons' places, the shape and the conformation. The lowest forms were then relaxed in B3LYP-D4 by PySCF, in C-PCM water with SMD's radii, with def2-SVP on H to F, def2-TZVP on heavier atoms (less the main groups' f functions), and diffuse functions on N, chalcogens and halogens. They were ranked by their free energy in ωB97M-V, the main method, less 8 kJ/mol for each bound water, which is our estimate of its gain from outer waters. The lowest was given outer waters, as were any close second and any likely form with one or two more bound waters, which may last only among outer ones. The lowest of those was then taken, by that method and the potential's vibrations, or by DFT's own where those were in doubt. It's used in every method. The model with no outer waters uses the form from which that cluster was begun, which needn't be its own lowest. Except under its clusters, a species is described below as it is with no outer waters.", "outer_waters": "The learned potential searched about 250 arrangements of the outer waters on that form, and B3LYP-D4 relaxed the whole of the likeliest cluster in which the solute keeps its protons and ligands. Its vibrations are from one-sided differences of DFT's forces, less the potential's estimate of their anharmonic error. A solute X has the chemical potential of X(H₂O)₁₂, less that of (H₂O)₁₂ at a twelfth of the liquid's concentration. One minimum so stands for the liquid's many arrangements. Bound waters may come off as it relaxes, which leaves more than 12 outer ones, and those further ones are subtracted at water's own chemical potential. The solute's conformation isn't searched again among the waters, so it may keep an inner hydrogen bond that they would really open. A free ligand, or an ion with only water's ligands, usually has the mean of two or three independent searches. Any CCSD(T) value with outer waters is ωB97M-V's, plus what CCSD(T) changes in the reaction without them, in which each proton is for this counted as H₃O⁺ less H₂O. There is none if a species has another form among the waters.", "free_energies": "All methods share the terms for nuclear motion: a rigid rotor with B3LYP-D4's unscaled harmonic vibrations, from differences of its forces, with Grimme's free-rotor entropy for modes under about 100 cm⁻¹. Small imaginary wavenumbers, which waters' nearly free turns often give, count as real. The terms include the spin's multiplicity and the symmetry number, which for a complex and its clusters is that of its donors on the nearest ideal polyhedron, halved if it's chiral and its ligand isn't. A linear complex has the whole molecule's, if that is larger. Other forms, conformers and orbital degeneracy aren't counted. Solutes are at 1 mol/L, and water is the pure liquid.", "energies": "Final energies are single points by PySCF, in the def2-TZVPD basis with density fitting, in SMD's continuum of water at 25 °C, with SMD18's radii for Br and I and at least 2 Å for each metal. Elements past Kr have def2's scalar-relativistic core potentials, and there is no other relativity, no spin–orbit coupling and no counterpoise correction. The second continuum is C-PCM, with 1.2 times the van der Waals radii (1.32 Å for H, and at least 2.4 Å for metals) and no surface tensions. The values in a vacuum are on the same structures. There most ions with two or more negative charges don't bind their last electrons, which only the basis holds in. CCSD(T) is a composite estimate of its basis limit in a vacuum, with ωB97M-V's solvation energy added: Hartree–Fock in quadruple zeta, MP2's correlation extrapolated from triple and quadruple zeta (both by PySCF), and Psi4's DLPNO-CCSD(T) less its local MP2 in triple zeta, with its normal cut-offs, but for a tight one on pairs and looser ones on triples. The bases are jun-cc-pV(n+d)Z for H, B to F and Al to Cl, cc-pwCVnZ for the d block, and aug-cc-pwCVnZ less its highest diffuse shell for the heavier p block, with core potentials from Cu on. The d block's outer cores and the heavier p block's d shells are correlated, and other cores are frozen. On 14 small reactions of ours, the local approximation was 0.014 eV (0.6% of their mean size) from canonical CCSD(T) on average, and at most 0.04 eV (3%), and bound every complex a little too weakly.", "water": "With outer waters, a water molecule's chemical potential is the step from (H₂O)₁₂ to (H₂O)₁₃, by the means of about 16 searches of each. Without them, it's that of one molecule in the continuum, at 55.34 mol/L.", "properties": "Charges, spins and Wiberg's bond orders are of ωB97M-V's orbitals in SMD, in intrinsic atomic orbitals that are built on the free atoms' Hartree–Fock orbitals. The frontier levels are that calculation's too, where the lowest empty one is often a diffuse state, and the dipole is about the centre of mass.", "tests": "Of 464 species that were searched again with twice the starts, 13 came out over 14 kJ/mol lower with outer waters, which is 2.5 powers of ten in a constant, and 13 as much higher. The largest fall was 25 kJ/mol. Of 925 searches of outer waters on ions that had several, 1 ended over 25 kJ/mol above their middle one, or the lower of two. Such a stray is left out, but wouldn't be noticed in a complex with a ligand, which nearly always has only one. In 189 reactions with no outer waters, ωB97M-V/def2-QZVPPD was 2.9 kJ/mol from the main method on average (4.2% of their free energies' mean size). In 189 reactions with no outer waters, ωB97M-V by Psi4 was 0.9 kJ/mol from the main method on average (1.3% of their free energies' mean size).", "runs": "The runs below include those on rival forms, whose warnings needn't apply to the forms that are used."}, "doubts": ["Some of these results are doubtful; see the notes after them."], "results": [{"model": "with 12 outer waters", "equation": "[In(H₂O)₆]³⁺ + C₂H₇NO ⇌ [In(C₂H₇NO)(H₂O)₄]³⁺ + 2 H₂O", "known_error": "Against 553 binding constants that were measured, or follow from measured constants, ωB97M-V's values with 12 outer waters were 2.5 powers of ten off on average (50% of their mean size), with a mean error of +1.8. The other methods' average misses were: PBE0-D3(BJ) 3.3, r²SCAN-D4 2.9, CCSD(T) 2.5 (on 131). Between like-charged cases that differ only in the ion or the ligand, the 2741 changes were off by 67% of their measured mean size, and 92% of the 1754 of a power of ten or more had the right sign. Within one oxidation state, the 2708 changes were off by 67% of their measured mean size, and 92% of the 1736 of a power of ten or more had the right sign. The check of ωB97M-V, whose marks were 2 powers of ten, 50% and 85%, was missed. For the 172 with a ligand that we class, like this one, as binding by two donors, the mean error was +2.3, with a standard deviation of 1.8. For the 17 with this ion, the mean error was +0.4, with a standard deviation of 2.4. Too few have this case's charges or this ligand to give an error for those.", "scatter": "Independent searches of one solute's outer waters scatter by about 6 kJ/mol, which here is a standard deviation of about 1.4 in the value.", "log₁₀ K of binding": {"ωB97M-V": 5.4, "PBE0-D3(BJ)": 6.3, "r²SCAN-D4": 4.8, "CCSD(T)": 6.2}, "agreement": "The 4 methods agree in sign, and span 1.5, or 28% of ωB97M-V's value. They share the structures and the model of the water, whose errors aren't in that spread."}, {"model": "with no outer waters", "equation": "[In(H₂O)₆]³⁺ + C₂H₇NO ⇌ [In(C₂H₇NO)(H₂O)₄]³⁺ + 2 H₂O", "known_error": "Against 553 binding constants that were measured, or follow from measured constants, ωB97M-V's values with no outer waters were 9.3 powers of ten off on average (185% of their mean size), with a mean error of +9.3. The other methods' average misses were: PBE0-D3(BJ) 10.0, r²SCAN-D4 10.1, LC-ωPBE-D3(BJ) 10.4, CCSD(T) 9.1 (on 188). Between like-charged cases that differ only in the ion or the ligand, the 2741 changes were off by 121% of their measured mean size, and 93% of the 1754 of a power of ten or more had the right sign. Within one oxidation state, the 2708 changes were off by 120% of their measured mean size, and 93% of the 1736 of a power of ten or more had the right sign. The check of ωB97M-V, whose marks were 2 powers of ten, 50% and 85%, was missed. For the 172 with a ligand that we class, like this one, as binding by two donors, the mean error was +9.8, with a standard deviation of 4.6. For the 17 with this ion, the mean error was +11.2, with a standard deviation of 5.1. Too few have this case's charges or this ligand to give an error for those.", "log₁₀ K of binding": {"ωB97M-V": 8.8, "PBE0-D3(BJ)": 9.5, "r²SCAN-D4": 8.6, "LC-ωPBE-D3(BJ)": 10.3, "CCSD(T)": 9.7}, "agreement": "The 5 methods agree in sign, and span 1.7, or 19% of ωB97M-V's value. They share the structures and the model of the water, whose errors aren't in that spread.", "in_another_continuum": {"ωB97M-V in C-PCM": 12.2}}], "free_energy's_parts_kJ_per_mol": {"ωB97M-V energy in a vacuum": -131.1, "ωB97M-V SMD solvation": 89.0, "B3LYP-D4 nuclear motion, with spin and symmetry": -8.3, "total with no outer waters": -50.4, "ωB97M-V change to the model with outer waters": 19.8, "total with 12 outer waters": -30.6}, "species": [{"species": "[In(H₂O)₆]³⁺", "spin": "singlet", "coordination_number": 6, "shape": "octahedral", "bonds_to_the_centre": [{"donor": "H₂O", "B3LYP-D4_lengths_Å": [2.191, 2.192, 2.193, 2.193, 2.197, 2.199], "ωB97M-V_bond_orders": [0.33, 0.33, 0.33, 0.33, 0.33, 0.33]}], "ωB97M-V_charges_e": {"In": 1.79, "H₂O, on average": 0.2}, "most_positive_proton": {"on": "O", "ωB97M-V_charge_e": 0.451, "B3LYP-D4_bond_length_Å": 0.974}, "ωB97M-V_levels_eV": {"highest filled": -13.05, "lowest empty": -0.287}, "ωB97M-V_dipole_D": 6.04, "ωB97M-V_SMD_solvation_energy_kJ_per_mol": -1974.4, "CCSD_T1_diagnostic": 0.0109, "B3LYP-D4_zero_point_energy_kJ_per_mol": 389.9, "symmetry_number": 24, "searched": {"relaxations by the learned potential": 264, "constitutions ranked by DFT": 9, "forms that DFT began to relax": 6}, "other_forms": [{"form": "[In(H₂O)₇]³⁺", "spin": "singlet", "shape": "capped trigonal prismatic", "donors": {"H₂O": 7}, "free_energy_above_it_with_no_outer_waters_kJ_per_mol": {"ωB97M-V": 15.3, "PBE0-D3(BJ)": 21.7, "r²SCAN-D4": 11.4, "LC-ωPBE-D3(BJ)": 23.9}}, {"form": "[In(H₂O)₈]³⁺", "spin": "singlet", "shape": "square antiprismatic", "donors": {"H₂O": 8}, "free_energy_above_it_with_no_outer_waters_kJ_per_mol": {"ωB97M-V": 23.5, "PBE0-D3(BJ)": 35.5, "r²SCAN-D4": 18.6, "LC-ωPBE-D3(BJ)": 40.1}}], "forms_compared_with_outer_waters": {"about": "Each is from its own search, and as DFT left it. Their free energies are by ωB97M-V and the learned potential's vibrations, and are unsure by about 10 kJ/mol. ", "forms": [{"form": "[In(H₂O)₆]³⁺", "spin": "singlet", "shape": "octahedral", "donors": {"H₂O": 6}, "free_energy_kJ_per_mol": 0}, {"form": "[In(H₂O)₈]³⁺", "spin": "singlet", "shape": "dodecahedral", "donors": {"H₂O": 8}}]}, "its_clusters_with_outer_waters": [{"hydrogen_bonds_given_to_the_outer_waters": 12, "hydrogen_bonds_taken_from_them": 3, "ωB97M-V_charge_on_them_e": 0.91, "B3LYP-D4_bonds_to_the_centre_Å": {"H₂O": [2.196, 2.199, 2.2, 2.203, 2.204, 2.215]}, "ωB97M-V_chemical_potential_less_that_with_no_outer_waters_kJ_per_mol": -68.6}, {"hydrogen_bonds_given_to_the_outer_waters": 12, "hydrogen_bonds_taken_from_them": 2, "ωB97M-V_charge_on_them_e": 0.98, "B3LYP-D4_bonds_to_the_centre_Å": {"H₂O": [2.168, 2.185, 2.198, 2.198, 2.219, 2.233]}, "ωB97M-V_chemical_potential_less_that_with_no_outer_waters_kJ_per_mol": -74.7}]}, {"species": "C₂H₇NO", "spin": "singlet", "the_ligands'_movable_protons_are_on": {"alcohol O": 1}, "most_positive_proton": {"on": "O", "ωB97M-V_charge_e": 0.397, "B3LYP-D4_bond_length_Å": 0.97}, "ωB97M-V_most_negative_donor's_charge_e": -0.72, "ωB97M-V_levels_eV": {"highest filled": -9.259, "lowest empty": 1.244}, "ωB97M-V_dipole_D": 1.69, "ωB97M-V_SMD_solvation_energy_kJ_per_mol": -39.8, "CCSD_T1_diagnostic": 0.0097, "B3LYP-D4_zero_point_energy_kJ_per_mol": 255.5, "symmetry_number": 1, "searched": {"relaxations by the learned potential": 132, "constitutions ranked by DFT": 2, "forms that DFT began to relax": 4}, "its_clusters_with_outer_waters": [{"hydrogen_bonds_given_to_the_outer_waters": 1, "hydrogen_bonds_taken_from_them": 3, "ωB97M-V_charge_on_them_e": -0.17, "ωB97M-V_chemical_potential_less_that_with_no_outer_waters_kJ_per_mol": 5.1}, {"hydrogen_bonds_given_to_the_outer_waters": 2, "hydrogen_bonds_taken_from_them": 3, "ωB97M-V_charge_on_them_e": -0.16, "ωB97M-V_chemical_potential_less_that_with_no_outer_waters_kJ_per_mol": 7.3}, {"hydrogen_bonds_given_to_the_outer_waters": 1, "hydrogen_bonds_taken_from_them": 2, "ωB97M-V_charge_on_them_e": -0.12, "ωB97M-V_chemical_potential_less_that_with_no_outer_waters_kJ_per_mol": 11.8}]}, {"species": "[In(C₂H₇NO)(H₂O)₄]³⁺", "spin": "singlet", "coordination_number": 6, "shape": "octahedral", "opposite_each_other": ["H₂O and H₂O", "H₂O and alcohol OH of C₂H₇NO", "H₂O and amine N of C₂H₇NO"], "bonds_to_the_centre": [{"donor": "amine N of C₂H₇NO", "B3LYP-D4_lengths_Å": [2.215], "ωB97M-V_bond_orders": [0.41]}, {"donor": "alcohol OH of C₂H₇NO", "B3LYP-D4_lengths_Å": [2.248], "ωB97M-V_bond_orders": [0.29]}, {"donor": "H₂O", "B3LYP-D4_lengths_Å": [2.195, 2.198, 2.215, 2.222], "ωB97M-V_bond_orders": [0.33, 0.33, 0.31, 0.31]}], "ωB97M-V_charges_e": {"In": 1.7, "C₂H₇NO": 0.5, "H₂O, on average": 0.2}, "the_ligands'_movable_protons_are_on": {"alcohol O, bound to the centre": 1}, "most_positive_proton": {"on": "O", "ωB97M-V_charge_e": 0.45, "B3LYP-D4_bond_length_Å": 0.974}, "ωB97M-V_levels_eV": {"highest filled": -11.72, "lowest empty": -0.147}, "ωB97M-V_dipole_D": 5.77, "ωB97M-V_SMD_solvation_energy_kJ_per_mol": -1863.6, "CCSD_T1_diagnostic": 0.0109, "B3LYP-D4_zero_point_energy_kJ_per_mol": 527.1, "symmetry_number": 1, "searched": {"relaxations by the learned potential": 528, "constitutions ranked by DFT": 57, "forms that DFT began to relax": 12}, "other_forms": [{"form": "[In(C₂H₈NO)(OH)(H₂O)₄]³⁺", "spin": "singlet", "shape": "octahedral", "donors": {"alcohol OH of C₂H₈NO": 1, "H₂O": 4, "OH": 1}, "the_ligands'_movable_protons_are_on": {"amine N": 1, "alcohol O, bound to the centre": 1}, "free_energy_above_it_with_no_outer_waters_kJ_per_mol": {"ωB97M-V": 6.8, "PBE0-D3(BJ)": 3.8, "r²SCAN-D4": -1.1, "LC-ωPBE-D3(BJ)": 8.8}}, {"form": "[In(C₂H₇NO)(H₂O)₅]³⁺", "spin": "singlet", "shape": "octahedral", "donors": {"amine N of C₂H₇NO": 1, "H₂O": 5}, "the_ligands'_movable_protons_are_on": {"alcohol O": 1}, "free_energy_above_it_with_no_outer_waters_kJ_per_mol": {"ωB97M-V": 13.6, "PBE0-D3(BJ)": 11.0, "r²SCAN-D4": 8.9, "LC-ωPBE-D3(BJ)": 18.2}}], "B3LYP-D4_harmonic_wavenumbers_cm⁻¹": "48 53 58 68 74 84 94 108 115 122 134 146 152 228 277 305 326 366 367 388 427 476 479 484 492 498 559 660 667 676 682 688 869 883 1005 1021 1067 1114 1185 1230 1287 1324 1389 1436 1452 1464 1573 1577 1580 1581 1585 3072 3087 3145 3154 3461 3530 3710 3714 3717 3720 3747 3783 3785 3790 3794", "B3LYP-D4_atoms_Å": "In 0.000 0.000 0.000; N -0.962 -1.314 1.502; C -2.000 -0.550 2.243; C -2.813 0.296 1.281; O -1.880 1.114 0.531; H -1.378 -2.121 1.025; H -0.262 -1.689 2.150; H -1.486 0.092 2.972; H -2.669 -1.234 2.785; H -3.384 -0.331 0.579; H -3.498 0.952 1.835; O 1.090 1.120 1.570; O 0.621 1.557 -1.416; O -0.995 -1.027 -1.700; O 1.852 -1.125 -0.373; H -2.326 1.567 -0.204; H 0.703 1.980 1.812; H 2.033 1.286 1.393; H 0.703 2.451 -1.037; H 0.055 1.644 -2.203; H -0.444 -1.153 -2.494; H -1.820 -0.611 -2.007; H 1.754 -2.094 -0.372; H 2.310 -0.899 -1.202", "forms_compared_with_outer_waters": {"about": "Each is from its own search, and as DFT left it. Their free energies are by ωB97M-V and the learned potential's vibrations, and are unsure by about 10 kJ/mol. ", "forms": [{"form": "[In(C₂H₇NO)(H₂O)₄]³⁺", "spin": "singlet", "shape": "octahedral", "donors": {"amine N of C₂H₇NO": 1, "alcohol OH of C₂H₇NO": 1, "H₂O": 4}, "the_ligands'_movable_protons_are_on": {"alcohol O, bound to the centre": 1}, "free_energy_kJ_per_mol": 0}, {"form": "[In(C₂H₈NO)(OH)(H₂O)₄]³⁺", "spin": "singlet", "shape": "octahedral", "donors": {"alcohol OH of C₂H₈NO": 1, "H₂O": 4, "OH": 1}, "the_ligands'_movable_protons_are_on": {"amine N": 1, "alcohol O, bound to the centre": 1}, "free_energy_kJ_per_mol": 7}, {"form": "[In(C₂H₈NO)(OH)(H₂O)₅]³⁺", "spin": "singlet", "shape": "pentagonal bipyramidal", "donors": {"alcohol OH of C₂H₈NO": 1, "H₂O": 5, "OH": 1}, "the_ligands'_movable_protons_are_on": {"amine N": 1, "alcohol O, bound to the centre": 1}, "free_energy_kJ_per_mol": 22}]}, "its_clusters_with_outer_waters": [{"hydrogen_bonds_given_to_the_outer_waters": 10, "hydrogen_bonds_taken_from_them": 1, "ωB97M-V_charge_on_them_e": 0.84, "B3LYP-D4_bonds_to_the_centre_Å": {"amine N of C₂H₇NO": [2.231], "alcohol OH of C₂H₇NO": [2.268], "H₂O": [2.177, 2.191, 2.2, 2.211]}, "ωB97M-V_chemical_potential_less_that_with_no_outer_waters_kJ_per_mol": -61.9}], "the_first_cluster's_B3LYP-D4_atoms_Å": "In 0.000 0.000 0.000; N -0.778 -1.251 1.676; C -1.757 -0.457 2.455; C -2.710 0.268 1.520; O -1.935 1.033 0.576; H -1.222 -2.091 1.293; H -0.001 -1.574 2.273; H -1.194 0.267 3.061; H -2.334 -1.102 3.133; H -3.338 -0.451 0.972; H -3.357 0.946 2.096; O 0.978 1.301 1.496; O 0.391 1.624 -1.432; O -0.993 -1.268 -1.485; O 1.881 -0.983 -0.485; H -2.493 1.272 -0.220; H 1.198 2.197 1.139; H 1.799 0.913 1.924; H 0.550 2.490 -0.967; H -0.288 1.749 -2.157; H -0.713 -1.124 -2.430; H -1.995 -1.274 -1.483; H 1.949 -1.921 -0.144; H 2.091 -1.010 -1.459; O -3.651 -1.231 -1.519; H -3.749 -0.256 -1.616; H -4.004 -1.609 -2.339; O 3.002 0.140 2.732; H 3.792 0.015 2.185; H 2.620 -0.767 2.852; O -1.319 1.623 -3.445; H -0.960 0.781 -3.818; H -1.234 2.293 -4.140; O 2.083 -3.428 0.528; H 2.952 -3.864 0.327; H 1.397 -4.047 0.235; O 1.703 -2.238 2.955; H 1.887 -2.785 2.152; H 1.828 -2.826 3.715; O 2.425 -0.882 -3.118; H 3.130 -1.439 -3.482; H 2.747 0.052 -3.164; O -3.345 1.490 -1.618; H -2.700 1.615 -2.356; H -3.988 2.212 -1.682; O 1.294 3.602 0.097; H 2.205 3.757 -0.271; H 0.930 4.468 0.332; O -0.153 -0.784 -3.984; H 0.821 -0.863 -3.825; H -0.373 -1.422 -4.680; O 4.477 -4.569 -0.043; H 4.907 -4.972 0.728; H 5.119 -3.916 -0.366; O 2.800 1.800 -2.885; H 1.929 1.761 -2.428; H 2.627 2.261 -3.720; O 3.720 3.734 -1.085; H 4.445 3.389 -0.542; H 3.536 3.030 -1.750"}], "notes_on_the_results": {"doubts": ["[In(C₂H₇NO)(H₂O)₄]³⁺: In a cluster with outer waters: It has an imaginary wavenumber of 126i cm⁻¹, which was counted as real, so it may not be a minimum."]}, "run_times": ["a search by a learned potential (OrbMol-v2, with a cheap continuum), with single points by B3LYP-D4 in C-PCM water in PySCF, 4 runs (3 to 33 atoms): 18 to 902 s each on 8 vCPUs (AMD EPYC).", "relaxation of the likeliest forms by B3LYP-D4 in C-PCM water, in PySCF, 3 runs (19 to 30 atoms): 99 to 591 s each on 8 vCPUs (AMD EPYC, Intel Xeon).", "a search by a learned potential (OrbMol-v2, with a cheap continuum), with single points and forces by B3LYP-D4 in C-PCM water in PySCF, 3 runs (25 to 33 atoms): 411 to 900 s each on 8 vCPUs (AMD EPYC).", "relaxation of the likeliest forms by B3LYP-D4 in C-PCM water, in PySCF, 2 runs (3 to 11 atoms): 17 to 141 s each on 4 vCPUs (AMD EPYC, Intel Xeon).", "vibrations by B3LYP-D4 in C-PCM water, in PySCF, 2 runs (3 to 11 atoms): 5 to 93 s each on 4 vCPUs (AMD EPYC).", "def2-TZVPD single points in PySCF, in four functionals in SMD water, and in ωB97M-V also in C-PCM and a vacuum, 15 runs (3 to 30 atoms): 11 to 1,343 s each on 4 vCPUs (AMD EPYC, Intel Xeon).", "vibrations by B3LYP-D4 in C-PCM water, in PySCF, 6 runs (19 to 27 atoms): 238 to 892 s each on 16 vCPUs (AMD EPYC, Intel Xeon).", "a search of outer waters by a learned potential (OrbMol-v2, with a cheap continuum), 10 runs (47 to 66 atoms): 714 to 1,306 s each on 32 vCPUs (AMD EPYC, Intel Xeon).", "relaxation with outer waters by B3LYP-D4 in C-PCM water, in PySCF, 9 runs (47 to 63 atoms): 538 to 1,228 s each on 16 vCPUs (AMD EPYC, Intel Xeon).", "def2-TZVPD single points in PySCF, in three functionals in SMD water, 5 runs (47 to 55 atoms): 525 to 1,727 s each on 16 vCPUs (AMD EPYC, Intel Xeon).", "def2-TZVPD single points in PySCF, in three functionals in SMD water, 5 runs (60 to 66 atoms): 714 to 1,077 s each on 32 vCPUs (AMD EPYC, Intel Xeon).", "vibrations with outer waters by B3LYP-D4 in C-PCM water, in PySCF, 10 runs (47 to 60 atoms): 1,372 to 2,172 s each on 32 vCPUs (AMD EPYC, Intel Xeon).", "relaxation of the likeliest forms by B3LYP-D4 in C-PCM water, in PySCF (33 atoms): 866 s on 16 vCPUs (AMD EPYC).", "a search for forms with more bound waters by a learned potential (OrbMol-v2, with a cheap continuum), with single points by B3LYP-D4 in C-PCM water in PySCF (30 atoms): 97 s on 8 vCPUs (AMD EPYC).", "relaxation with outer waters by B3LYP-D4 in C-PCM water, in PySCF (66 atoms): 1,641 s on 32 vCPUs (AMD EPYC)."]}